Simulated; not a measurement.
{"formula": "CoV3O8", "space_group": "P1", "property": "lattice thermal conductivity", "of": {"temperature_K": 300}, "method": {"name": "the phonons' Boltzmann equation with three-phonon, four-phonon and isotope scattering but none by spins, and wave-like tunnelling between branches, on forces from r²SCAN+U", "program": "The DFT code, phono3py 4.13 and FourPhonon 1.3, with our own scripts for the force constants", "known_error": "In our test of r²SCAN near 300 K on 44 crystals that are bonded in three dimensions, it lay typically 13% above single crystals' measured values and 50% above polycrystals', and one in ten was off by a factor of 2. None of those was a metal or a magnet, or held hydrogen."}, "notes": ["The crystal is taken as perfectly ordered, and any mixing of its elements on one kind of site, as in a solid solution, would usually lower the conductivity, and greatly if their masses differ widely.", "The conductivity is a mean over directions, for the perfect lattice as it is at 0 K, whether or not that survives to this temperature.", "The force constants were fitted to the forces in 142 randomly displaced supercells, with Born charges found by perturbation theory with PBEsol+U, on the crystal as relaxed in that, with a U of 3.32 eV on Co and 2.4 eV on V.", "The forces are those of the antiferromagnetic state that was calculated, at 0 K. Heat that the spins carry is left out, and so is their scattering of phonons. That scattering would lower the lattice's part, above all where the spins are disordered. In our test at 300 K, MnF₂, MnO and MnTe, and NiO and Fe₂O₃ with a U, came out at 0.7 to 1.4 times their measured conductivities, but Cr₂O₃ at 3.4 times.", "The strongest bonds set the cubic forces' share, which says little of a loosely held atom.", "The carriers' medians are weighted by the heat that each mode carries, and that of the free path needn't be the product of the other two. These medians follow whichever modes still carry the heat, so more scattering can raise them.", "Branches are counted from the lowest at each wavevector.", "The phonons' mesh has 637 wavevectors, and a listed mode's share of the heat is that of all its equivalent wavevectors together. The modes nearest Γ also stand for the longer waves that the mesh misses, so their shares, and those of the lowest frequencies, depend on the mesh.", "Tunnelling between branches is in the conductivity, and is left out of the shares of the heat and of the medians.", "An element's sites are numbered in the order in which the structure lists them.", "The heat capacity and the diffusivity too are the vibrations' alone.", "Wavevectors q are in the reciprocal axes of the conventional cell.", "The remaining notes are on the crystal's structure and ground state.", "In our tests on oxides, the gap in r²SCAN with a U missed measured ones by 0.5 eV on average, and was about as often too wide as too narrow.", "r²SCAN+U can choose the wrong magnetic order, or give one to a crystal that really has none."], "caution": "The crystal's structure or ground state is in some doubt; see the notes after the results.", "values": {"conductivity_W_per_m_K": 3.9, "conductivity_by_axis_W_per_m_K": {"a": 4.6, "b": 3.6, "c": 3.4}, "principal_conductivities_W_per_m_K": [3.4, 3.7, 4.6], "isotopically_pure_conductivity_W_per_m_K": 3.9, "conductivity_in_100_nm_grains_W_per_m_K": 2.9, "conductivity_by_axis_within_one_100_nm_grain_W_per_m_K": {"a": 3.5, "b": 2.8, "c": 2.4}, "frequency_below_which_heat_is_carried_in_100_nm_grains_cm-1": {"50%": 83, "90%": 276}, "percent_of_heat_by_the_lowest_three_branches_in_100_nm_grains": 74, "lattice_thermal_diffusivity_mm2_per_s": 1.5, "isochoric_heat_capacity_MJ_per_m3_K": 2.65, "heat_carriers": {"median_free_path_nm": 26, "median_speed_km_per_s": 3.5, "median_lifetime_ps": 6.0, "percent_of_heat_capacity_that_carries_half_the_heat": 0.52}, "frequency_below_which_heat_is_carried_cm-1": {"50%": 67, "90%": 215}, "percent_of_heat_by_frequency_cm-1": {"0 to 50": 32, "50 to 100": 41, "100 to 150": 12, "150 to 200": 5, "200 to 250": 2, "250 to 300": 2, "300 to 350": 2, "over 350": 5}, "percent_of_heat_by_branch": {"1": 36, "2": 25, "3": 19, "4": 3, "5": 2, "6": 1, "7 to 36": 12}, "modes_that_carry_the_most_heat": [{"branch": 1, "at": "q = (0, 0, 1/7)", "equivalent_wavevectors": 2, "frequency_cm-1": 26, "speed_km_per_s": 3.3, "lifetime_ps": 78, "percent_of_heat": 4.5}, {"branch": 1, "at": "q = (1/13, 0, 0)", "equivalent_wavevectors": 2, "frequency_cm-1": 23, "speed_km_per_s": 3.7, "lifetime_ps": 64, "percent_of_heat": 4.2}, {"branch": 2, "at": "q = (0, 0, 1/7)", "equivalent_wavevectors": 2, "frequency_cm-1": 28, "speed_km_per_s": 3.5, "lifetime_ps": 48, "percent_of_heat": 3.1}, {"branch": 1, "at": "q = (0, 1/7, 0)", "equivalent_wavevectors": 2, "frequency_cm-1": 28, "speed_km_per_s": 3.4, "lifetime_ps": 43, "percent_of_heat": 2.6}, {"branch": 2, "at": "q = (1/13, 0, 0)", "equivalent_wavevectors": 2, "frequency_cm-1": 27, "speed_km_per_s": 3.6, "lifetime_ps": 42, "percent_of_heat": 2.6}, {"branch": 3, "at": "q = (0, 1/7, 0)", "equivalent_wavevectors": 2, "frequency_cm-1": 62, "speed_km_per_s": 7.3, "lifetime_ps": 9.2, "percent_of_heat": 2.6}, {"branch": 1, "at": "q = (1/13, 0, −1/7)", "equivalent_wavevectors": 2, "frequency_cm-1": 37, "speed_km_per_s": 3.7, "lifetime_ps": 31, "percent_of_heat": 2.0}, {"branch": 3, "at": "q = (1/13, 1/7, 0)", "equivalent_wavevectors": 2, "frequency_cm-1": 66, "speed_km_per_s": 6.9, "lifetime_ps": 7.4, "percent_of_heat": 1.8}], "heat_capacity_weighted_anharmonic_linewidth_percent_of_frequency": 3.9, "cubic_forces_at_classical_thermal_displacements_percent_of_harmonic": 15, "four_phonon_percent_of_heat_carrying_phonons_scattering": 9, "tunnelling_percent_of_conductivity": 15}, "structure": {"cell": {"a": 3.757, "b": 6.307, "c": 6.371, "alpha": 74.24, "beta": 89.78, "gamma": 72.69}, "sites": [["Co", "1a", 0, 0, 0], ["V", "1a", 0.5871, 0.8141, 0.4063], ["V", "1a", 0.758, 0.5978, 0.9864], ["V", "1a", 0.8881, 0.2036, 0.4175], ["O", "1a", 0.0499, 0.8903, 0.3586], ["O", "1a", 0.1782, 0.637, 0.9847], ["O", "1a", 0.4246, 0.1398, 0.3834], ["O", "1a", 0.5539, 0.8862, 0.0691], ["O", "1a", 0.6508, 0.6901, 0.6861], ["O", "1a", 0.7462, 0.5062, 0.338], ["O", "1a", 0.852, 0.3072, 0.0513], ["O", "1a", 0.9254, 0.1335, 0.6815]], "relaxed_in": "r²SCAN+U (U = 2.3 eV on Co and 1 eV on V)", "starting_structure": "a calculated one from the Alexandria database"}, "ground_state": {"method": "r²SCAN+U", "program": "dft", "energy_above_hull_meV_per_atom": 47, "magnetic_order": "antiferromagnetic"}, "notes_on_the_results": {"notes": ["The direction of the lowest principal value lies 23° from c.", "The conductivity would be 9% higher without four-phonon scattering, and unchanged in the relaxation-time approximation.", "Our own correction for the longest sound waves, which phono3py's mesh samples poorly, gives 15% of the conductivity.", "The grains' walls are taken to scatter every phonon. The conductivity in grains includes 0.58 W/(m K) of tunnelling, which was calculated again with the walls' scattering added to the modes' widths. The values by axis within one grain include tunnelling.", "Tunnelling isn't calculated again for the mean values without four-phonon scattering and with one isotope of each element, but is held at 0.58 W/(m K).", "By the fitted force constants, the lowest optical mode at Γ is 115 cm⁻¹, moving the atoms mostly along a, with 72% of its kinetic energy on V (61% on V3 and 10% on V2), 15% on Co and 13% on O; and the lowest mode of the waves that double the cell, at q = (0, 0, 1/2), is 67 cm⁻¹, moving the atoms mostly along a, with 54% of its kinetic energy on V (30% on V3 and 14% on V1), 32% on O and 15% on Co. A mode can be low because its atoms are heavy, so these shares needn't show which atom is held most loosely.", "A separate calculation of its harmonic spectrum, by frozen waves, found no imaginary mode at its own wavevectors.", "The remaining notes are on the crystal's structure and ground state.", "The crystal's relaxation began in space group Cm with 12 atoms in the primitive cell, and didn't keep that symmetry.", "The crystal lies 47 meV per atom above another structure of this formula, one from the Materials Project in space group Iba2."]}, "run_times": {"this_property": ["Drawing of randomly displaced supercells: 4 s on 4 vCPUs (AMD EPYC).", "r²SCAN+U single point, 146 runs (spin-polarised): from 37 s (72 atoms, 2×2×2 k-mesh) to 5.0 min (120 atoms, 2×2×2 k-mesh) on 16 vCPUs, summing to 5.3 h.", "PBEsol+U single point, 4 runs (24 atoms, spin-polarised): from 20 s (18 k-points, light settings) to 50 s (36 k-points) on 4 vCPUs (Intel Xeon), summing to 2.1 min.", "PBEsol+U single point (24 atoms, 144 k-points, spin-polarised): 87 s on 16 vCPUs (Intel Xeon).", "PBEsol+U search for the lowest filling of the orbitals, 2 runs (24 atoms, 12 k-points, spin-polarised, light settings): 25 to 81 s each on 4 vCPUs (Intel Xeon).", "PBEsol+U relaxation (24 atoms, 36 k-points, spin-polarised, 8 steps): 30 s on 16 vCPUs (Intel Xeon).", "PBEsol+U single point with band energies, 3 runs (24 atoms, 144 k-points, spin-polarised): from 43 s (bands at 15 k-points) to 2.0 min (bands at 180 k-points) on 16 vCPUs (Intel Xeon), summing to 3.6 min.", "PBEsol+U DFPT permittivity and Born charges with their ground state (24 atoms, 100 k-points, further k-points of its own for the field's response, spin-polarised): 3.5 min on 16 vCPUs (Intel Xeon).", "phono3py and FourPhonon, phonon Boltzmann transport with three-phonon scattering and randomly sampled four-phonon processes, after a fit of force constants to given forces (12 atoms, 637 three-phonon q-points): 22 min on 16 vCPUs (AMD EPYC).", "Together these used 94 vCPU-hours."]}}